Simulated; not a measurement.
{"formula": "LaPt4Ga", "space_group": "P-6m2", "property": "relaxed structure and formation energy", "method": {"name": "r²SCAN", "program": "our DFT code", "known_error": "On alloys and other crystals with few anions or none in our tests, it missed measured formation enthalpies by 0.05 eV per atom and volumes by 1.5% on average. Its competing phases and elements may have used any of our builds. Put on one zero, their energies agreed within 0.13 meV per atom in nine of ten, but about one magnetic run in fifty ended in another state."}, "notes": ["A learned potential took the relaxation's first steps, and DFT finished it. No distortion of lower symmetry was looked for, except any that an order of spins or orbitals brings, so the crystal may be unstable against one.", "The values with spin–orbit coupling rest on a further run, with no atom moved. All the others leave it out. In our tests on six compounds, our DFT code and VASP differed by 0.01 eV per atom on average in the coupling's effect on the formation energy.", "The hull is built from a list of measured and predicted phases of these elements, in the same method. Most of those were relaxed by a learned potential and then loosely by DFT, which in a few left the potential's cell as it was.", "In our tests the cohesive energies of 22 transition metals missed by 0.4 eV per atom on average, and a compound carries its elements' errors in proportion.", "The states at the Fermi level are averaged over about 0.1 eV.", "A label such as Pt1 counts that element's sites, in the structure's order.", "The formation energy is relative to double hcp La, fcc Pt and α-Ga."], "structure": {"cell": {"a": 5.536, "c": 4.21}, "sites": [["La", "1a", 0, 0, 0], ["Pt", "1c", "1/3", "2/3", 0], ["Pt", "3k", 0.5017, 0.4983, 0.5], ["Ga", "1e", "2/3", "1/3", 0]], "relaxed_in": "r²SCAN", "before_relaxation": {"source": "a guess, made by putting other elements into another crystal's structure, and relaxing or resizing it with learned potentials", "space_group": "P-6m2", "cell": {"a": 5.538, "c": 4.219}, "sites": [["La", "1a", 0, 0, 0], ["Pt", "1c", "1/3", "2/3", 0], ["Pt", "3k", 0.5017, 0.4983, 0.5], ["Ga", "1e", "2/3", "1/3", 0]]}}, "values": {"formation_energy_eV_per_atom": -0.903, "energy_above_hull_meV_per_atom": 78, "cohesive_energy_eV_per_atom": 5.82, "band_gap_eV": 0.0, "states_at_fermi_level_per_eV_per_atom": 0.46, "unenhanced_sommerfeld_coefficient_mJ_per_K2_per_mol_of_atoms": 1.08, "density_g_per_cm3": 14.7, "volume_Å3_per_atom": 18.62, "magnetic_order": "none", "formation_energy_with_spin_orbit_eV_per_atom": -0.878, "band_gap_with_spin_orbit_eV": 0.0, "states_at_fermi_level_with_spin_orbit_per_eV_per_atom": 0.48, "dimensions_of_bonding": 3, "is_polar": false, "nearest_neighbours_Å": {"Pt–Ga": 2.63, "Pt–Pt": 2.65, "La–Ga": 3.2}, "neighbours": {"La": "3 Ga at 3.20 Å and 15 Pt (3 at 3.20 and 12 at 3.48 Å)", "Pt1": "6 Pt at 2.65 Å, 3 La at 3.20 Å and 3 Ga at 3.20 Å", "Pt2": "2 Ga at 2.63 Å, 6 Pt (2 at 2.65, 2 at 2.74 and 2 at 2.80 Å) and 4 La at 3.48 Å [icosahedron]", "Ga": "9 Pt (6 at 2.63 and 3 at 3.20 Å) and 3 La at 3.20 Å"}, "lowest_mixture_of_other_formulas": [{"formula": "La2Pt9Ga", "space_group": "Cmmm", "share_of_atoms": 0.558, "formation_energy_eV_per_atom": -0.907, "structure_is_by_analogy": true}, {"formula": "La3Pt8Ga3", "space_group": "C2/m", "share_of_atoms": 0.271, "formation_energy_eV_per_atom": -1.066, "structure_is_from": "Alexandria"}, {"formula": "LaPt6Ga4", "space_group": "P-6m2", "share_of_atoms": 0.171, "formation_energy_eV_per_atom": -0.872, "structure_is_from": "Alexandria"}], "energy_above_that_mixture_meV_per_atom": 41}, "notes_on_the_results": {"notes": ["The crystal lies 78 meV per atom above another structure of this formula, one built by analogy with a form of CeNi₄Ga, in space group Cmmm. That structure has a formation energy of −0.981 eV per atom and 18.4 Å³ per atom, and is listed with 6 atoms in its primitive cell. On its own mesh of k-points, that structure's gap is zero in r²SCAN.", "The relaxed crystal is itself among the listed phases, one built by analogy with a form of LaNi₄Ga.", "No lower state came from starting with parallel spins."]}, "run_times": {"relaxation_and_ground_state": ["The learned potential PET-MAD, first guess at the structure, which DFT may not use (6 atoms): 12 s on 4 vCPUs (AMD EPYC).", "Our DFT code, r²SCAN single point, 5 runs (6 atoms): from 10 s (441 k-points, light settings) to 29 s (972 k-points) on 4 vCPUs (Intel Xeon), summing to 92 s.", "Our DFT code, r²SCAN relaxation (6 atoms, 441 k-points, 4 steps): 24 s on 4 vCPUs (Intel Xeon).", "Our DFT code, r²SCAN single point with band energies (6 atoms, 490 k-points, bands at 171 k-points): 35 s on 4 vCPUs (Intel Xeon).", "Our DFT code, r²SCAN single point with density of states (6 atoms, 189 k-points, 1,512-point k-mesh for the density of states): 13 s on 4 vCPUs (Intel Xeon).", "Our DFT code, r²SCAN+SOC single point with density of states (6 atoms, 189 k-points, 1,512-point k-mesh for the density of states): 24 s on 16 vCPUs (Intel Xeon).", "Together these used 18 vCPU-minutes."]}}